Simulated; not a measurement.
{"formula": "Cs2AgBiCl6", "space_group": "Fm-3m", "property": "each d shell's own U and V, and the gap and moments with them", "method": {"name": "linear response for U and V in r²SCAN, starting from the crystal as relaxed in r²SCAN+rVV10", "program": "dft", "settings": {"element": "Ag"}, "run_in": "r²SCAN+U+V", "as_run": ["Linear response in the DFT code, in r²SCAN, gives this crystal no U. Ag has a full d shell, with every orbital at least 98% filled, and a full shell barely responds to a shift of its levels, so that a U from it would mean nothing."], "in_general": "U, the repulsion within a d shell, and V, that with the ligands' p shells, come from their occupations' response to shifted levels, self-consistently in r²SCAN, on the ground state's structure and magnetic order. A U belongs to its functional and orbitals, here the 2+ ions'. Gaps missed measured ones by 0.4 eV on average in chlorides, bromides and chalcogenides, and 1 in oxides. MnF₂'s is over 3 eV too narrow. The DFT code calculates the states, their responses and each U and V. Our own scripts take means, gaps and orbitals' shares from its outputs, and the middle of any V that it gives only as a range."}, "structure": {"cell": {"a": 10.719}, "sites": [["Cs", "8c", 0.25, 0.25, 0.25], ["Ag", "4a", 0, 0, 0], ["Bi", "4b", 0.5, 0.5, 0.5], ["Cl", "24e", 0.2486, 0, 0]], "relaxed_in": "r²SCAN+rVV10", "starting_structure": "a measured one from the Crystallography Open Database"}, "values": {"mean_U_by_linear_response_in_r²SCAN_in_eV": null, "mean_V_to_the_ligands_by_linear_response_in_r²SCAN_in_eV": null, "band_gap_by_r²SCAN+U+V_in_eV": null, "band_gap_by_r²SCAN+U_with_its_own_U_and_no_V_in_eV": null, "largest_moment_of_an_atom_by_r²SCAN+U+V_in_μB": null}, "notes_on_the_results": {"notes": ["Linear response in the DFT code, in r²SCAN, gives this crystal no U. Ag has a full d shell, with every orbital at least 98% filled, and a full shell barely responds to a shift of its levels, so that a U from it would mean nothing."]}, "run_times": {"this_calculation": ["r²SCAN+U+V ground state (10 atoms, 2×2×2 k-mesh): 3 s on 4 vCPUs (AMD EPYC)."]}}